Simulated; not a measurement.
{"material": "amorphous SiO₂/largely crystalline HfO₂ with an oxide layer of 50% P and 50% Tc", "family": "dipole layers between amorphous silica and largely crystalline hafnia", "design": {"dopant": "P", "codopant": "Tc", "share": 50}, "added_cations_1e14_per_cm2": {"P": 3.63, "Tc": 3.63}, "method": "Learned potentials made this structure. NEP89 quenched the two films, and PET-MAD relaxed them, and then, with every mass set to 25 u, melted the middle of the stack at 5000 K, held it at 3200 K for 4.5 ps, cooled it to 1400 K in 9 ps and then to 100 K, and relaxed it. r²SCAN at 500 eV (PAW, Γ point, dipole correction) then relaxed it for up to 12 steps, towards 0.12 eV/Å. Atoms tagged 0 stayed where the potentials put them, and those tagged 2 moved as one body. The undoped stacks' and crystalline oxides' values were calculated beforehand in the DFT code, with the same PAW files. A threshold shift is the vacuum step of a blank, which is the same stack with a layer of HfO₂, less this stack's. In trials with P alone, no chain of bonds joined the silica to the hafnia in 3 of 16 cells. The shift of such a cell is that of two separate faces with the oxide between them, and not of a bonded gate stack. In trials with Tc alone, no chain of bonds joined the silica to the hafnia in 8 of 11 cells. The shift of such a cell is that of two separate faces with the oxide between them, and not of a bonded gate stack.", "check_against_measurements": "This method missed its check: for six elements, differences between mean shifts were 0.32 V off, where 0.25 was allowed and predicting no change gives 0.44. That supports a large change's direction, and not its size. The other quantities are unchecked. No measured shift was compared for P. No measured shift was compared for Tc.", "limits": "There is no silicon channel, gate metal or fixed charge, and the layer was put at the interface by hand. The potentials have no explicit long-range electrostatics. PET-MAD's energies favour large dipoles more than r²SCAN's do, so it probably exaggerates differences between layers. The slab's free faces can set its gap. The melt's height is fixed by an assumed volume for each oxide, which the added thickness mostly repeats.", "note": "This is one small glass. Its step scatters from glass to glass by 0.6 to 1.2 V, depending on the layer, so only the mean of many is a prediction. A state's shares are as the DFT code divides it among the atoms, and another division would give other shares.", "zero_of_the_shifts": "The blank only adds HfO₂ to HfO₂, which should shift nothing, yet its vacuum step lies 0.26 ± 0.05 V from that of the stack with no layer, for an unknown cause. So the zero of these shifts is unsure by about that much, and those from the blank were mostly more negative than the measured ones.", "r2SCAN": {"vacuum_step_hafnia_less_silica_eV": -2.108, "slab_gap_eV": 0.66, "highest_filled_state_shares": {"O": 0.93, "Si": 0.0, "Hf": 0.02, "Tc": 0.01, "P": 0.05}, "lowest_empty_state_shares": {"O": 0.45, "Si": 0.0, "Hf": 0.03, "Tc": 0.51, "P": 0.0}, "threshold_shift_V": 0.109, "largest_force_left_eV_per_angstrom": 0.118, "dopants": {"P": {"effective_coordination_number": 3.93, "oxygen_bond_angstrom": 1.535, "share_of_its_oxygens_on_Si": 0.0, "share_of_its_oxygens_on_Hf": 0.81}, "Tc": {"effective_coordination_number": 3.73, "oxygen_bond_angstrom": 1.711, "share_of_its_oxygens_on_Si": 0.0, "share_of_its_oxygens_on_Hf": 0.38}}, "Si_O_Si_bridges": 48, "oxygens_on_one_Si": 0, "O_O_bonds": 0}, "HSE06_on_that_structure": {"vacuum_step_hafnia_less_silica_eV": -2.139, "slab_gap_eV": 1.631}, "structure_from_the_learned_potentials": {"cell_angstrom": [10.5, 10.5, 31.0], "elements": "O O O O Si O O Si O O O Si O O Si O O Si O O O O O O O O O O Si O Si O Si O O Si O Si O O O O Si O Si O O Si O O Si Si Si O O Si O O O O O Si Si O Si Si O Si Si Si O O O O O O O O O O O Hf Hf O Hf Hf O O O O O O O O O O O O O Hf O Hf O Hf O O O Hf O O O O Hf O O O O O Hf O Hf O Hf Hf Hf Hf Hf Hf Hf Hf O O O Hf Hf O O Hf O O O Hf O Hf Tc O P O P Tc O O O O P O O O O O Tc O O O O Tc O O O P O O O O O O", "tags": "10111101010011110011001101001001100010001001010101010111000000010100100111211111222121211122212122222212121112221111221211211111212212222222111211111111111111111111111111111111", "positions_angstrom": [[1.315, 1.926, 9.727], [8.316, 8.392, 5.236], [4.849, 3.955, 11.486], [1.302, 0.355, 11.842], [1.445, 1.897, 11.363], [8.793, 4.717, 11.994], [6.318, 6.711, 5.058], [4.437, 2.38, 11.372], [1.421, 1.264, 5.312], [6.622, 0.598, 9.927], [6.534, 1.057, 5.737], [5.37, 5.598, 5.75], [4.538, 9.413, 10.136], [4.398, 5.067, 9.29], [8.553, 8.864, 11.299], [0.211, 2.825, 11.883], [9.181, 1.003, 5.378], [1.27, 0.757, 8.609], [7.769, 10.11, 12.01], [8.164, 2.157, 11.514], [0.269, 9.429, 5.513], [5.67, 9.144, 5.545], [8.126, 7.423, 11.931], [3.298, 7.44, 8.914], [2.613, 5.385, 7.353], [6.673, 5.601, 10.706], [7.86, 4.992, 7.914], [8.038, 2.604, 7.095], [5.083, 5.371, 10.725], [3.978, 0.631, 5.513], [2.709, 4.539, 5.969], [9.115, 6.174, 9.855], [3.67, 8.047, 10.387], [3.137, 3.019, 6.266], [5.168, 0.045, 7.81], [8.206, 8.943, 8.137], [1.145, 9.856, 9.407], [0.126, 0.5, 5.895], [1.202, 4.577, 5.376], [2.591, 0.856, 7.682], [2.897, 2.376, 11.919], [9.595, 8.329, 7.558], [6.825, 8.054, 5.819], [4.43, 6.823, 11.182], [2.78, 1.459, 6.181], [4.306, 1.612, 9.912], [8.992, 4.563, 5.574], [8.166, 5.993, 11.179], [10.44, 6.802, 5.584], [5.651, 1.536, 12.132], [10.389, 5.257, 6.057], [1.102, 9.488, 10.996], [3.793, 6.082, 8.193], [10.166, 8.916, 11.436], [9.403, 3.618, 9.684], [7.056, 0.977, 11.451], [3.939, 5.173, 5.081], [8.042, 10.459, 7.571], [7.034, 8.044, 7.448], [0.086, 0.824, 7.508], [4.993, 6.322, 7.15], [9.786, 8.22, 5.943], [7.77, 4.099, 6.564], [8.164, 8.878, 9.725], [9.235, 4.966, 8.784], [5.117, 0.271, 9.409], [6.305, 4.276, 5.906], [5.329, 0.082, 6.187], [9.273, 3.315, 11.287], [7.97, 1.132, 6.46], [10.423, 5.112, 7.692], [2.322, 8.435, 11.215], [9.875, 7.239, 22.234], [1.02, 6.789, 18.029], [5.782, 7.051, 25.888], [7.845, 5.734, 21.51], [9.428, 8.798, 17.252], [1.939, 3.384, 21.813], [7.108, 3.402, 21.517], [3.643, 0.454, 15.88], [8.544, 1.799, 24.126], [1.824, 8.796, 25.514], [4.41, 0.048, 24.415], [1.718, 3.918, 14.459], [9.658, 3.549, 24.415], [1.085, 5.226, 21.904], [5.822, 5.294, 23.932], [2.891, 5.331, 20.817], [0.156, 0.367, 18.524], [4.724, 6.828, 22.224], [8.223, 7.045, 25.94], [2.972, 0.047, 25.939], [3.295, 5.298, 24.127], [3.777, 2.884, 17.871], [0.531, 7.049, 25.886], [4.632, 8.74, 19.876], [5.782, 3.547, 25.89], [0.574, 8.795, 23.929], [2.972, 3.547, 25.942], [1.823, 5.297, 25.514], [8.223, 0.046, 25.938], [7.076, 8.796, 25.516], [7.039, 8.339, 17.684], [1.824, 1.795, 25.514], [1.902, 7.203, 22.102], [0.572, 5.298, 23.928], [1.988, 1.676, 20.054], [0.708, 1.765, 21.772], [4.49, 0.18, 22.22], [3.295, 1.798, 24.126], [8.546, 8.796, 24.125], [8.543, 5.298, 24.124], [8.866, 3.806, 20.51], [2.056, 8.848, 20.053], [2.725, 5.744, 16.5], [10.018, 8.786, 20.161], [8.223, 3.549, 25.942], [5.822, 1.789, 23.932], [3.415, 0.094, 20.476], [0.572, 1.788, 23.93], [5.817, 5.128, 21.818], [1.921, 0.074, 21.974], [7.075, 1.795, 25.516], [3.422, 7.261, 20.771], [5.778, 1.779, 21.841], [0.805, 8.907, 21.83], [3.174, 3.372, 20.075], [5.313, 7.725, 18.275], [4.409, 3.548, 24.418], [8.696, 0.014, 20.414], [2.972, 7.047, 25.94], [5.823, 8.795, 23.932], [4.613, 3.596, 22.279], [9.66, 0.048, 24.413], [7.075, 5.297, 25.516], [3.295, 8.797, 24.125], [0.532, 3.549, 25.884], [4.41, 7.049, 24.415], [5.782, 0.048, 25.888], [0.531, 0.047, 25.886], [4.612, 3.032, 15.299], [0.566, 8.785, 18.328], [9.965, 3.59, 22.303], [9.66, 7.048, 24.413], [2.328, 5.459, 14.682], [9.524, 1.854, 20.533], [3.355, 9.897, 17.013], [5.117, 4.243, 19.703], [6.135, 5.097, 18.912], [8.691, 7.125, 20.765], [3.403, 6.694, 18.658], [5.708, 5.683, 17.581], [9.881, 10.451, 22.225], [10.243, 5.347, 20.469], [2.25, 5.886, 17.985], [8.749, 6.845, 19.122], [7.65, 8.457, 21.012], [1.401, 2.247, 16.803], [1.197, 6.571, 14.139], [7.638, 10.123, 15.99], [10.467, 1.92, 17.618], [3.632, 0.174, 18.286], [4.53, 1.801, 20.251], [3.735, 5.634, 13.791], [7.127, 0.532, 21.302], [4.518, 2.001, 16.613], [6.026, 6.377, 19.865], [9.305, 1.747, 16.437], [7.493, 4.431, 18.963], [8.009, 9.494, 17.255], [8.004, 10.401, 18.534], [6.07, 1.658, 17.102], [4.301, 8.714, 16.818], [9.985, 3.29, 18.579], [1.919, 9.395, 16.921], [2.061, 4.523, 18.582]]}, "structure_after_r2SCAN": {"cell_angstrom": [10.5, 10.5, 31.0], "elements": "O O O O Si O O Si O O O Si O O Si O O Si O O O O O O O O O O Si O Si O Si O O Si O Si O O O O Si O Si O O Si O O Si Si Si O O Si O O O O O Si Si O Si Si O Si Si Si O O O O O O O O O O O Hf Hf O Hf Hf O O O O O O O O O O O O O Hf O Hf O Hf O O O Hf O O O O Hf O O O O O Hf O Hf O Hf Hf Hf Hf Hf Hf Hf Hf O O O Hf Hf O O Hf O O O Hf O Hf Tc O P O P Tc O O O O P O O O O O Tc O O O O Tc O O O P O O O O O O", "tags": "10111101010011110011001101001001100010001001010101010111000000010100100111211111222121211122212122222212121112221111221211211111212212222222111211111111111111111111111111111111", "positions_angstrom": [[1.315, 1.926, 9.726], [8.316, 8.392, 5.236], [4.846, 3.964, 11.488], [1.311, 0.358, 11.838], [1.446, 1.901, 11.357], [8.786, 4.713, 11.991], [6.318, 6.711, 5.058], [4.436, 2.389, 11.362], [1.421, 1.264, 5.312], [6.616, 0.598, 9.923], [6.534, 1.057, 5.737], [5.37, 5.598, 5.75], [4.526, 9.423, 10.139], [4.398, 5.07, 9.293], [8.547, 8.865, 11.299], [0.21, 2.829, 11.872], [9.181, 1.003, 5.378], [1.27, 0.757, 8.609], [7.754, 10.107, 12.011], [8.164, 2.151, 11.494], [0.269, 9.429, 5.513], [5.67, 9.144, 5.545], [8.131, 7.422, 11.938], [3.3, 7.44, 8.915], [2.613, 5.385, 7.353], [6.673, 5.609, 10.702], [7.86, 4.992, 7.914], [8.038, 2.604, 7.095], [5.082, 5.38, 10.723], [3.978, 0.631, 5.513], [2.709, 4.539, 5.969], [9.118, 6.174, 9.857], [3.666, 8.051, 10.384], [3.137, 3.019, 6.266], [5.168, 0.045, 7.81], [8.206, 8.943, 8.137], [1.149, 9.859, 9.408], [0.126, 0.5, 5.895], [1.202, 4.577, 5.376], [2.591, 0.856, 7.682], [2.897, 2.384, 11.915], [9.595, 8.329, 7.558], [6.825, 8.054, 5.819], [4.431, 6.832, 11.184], [2.78, 1.459, 6.181], [4.304, 1.62, 9.906], [8.992, 4.563, 5.574], [8.166, 5.994, 11.176], [10.44, 6.802, 5.584], [5.647, 1.54, 12.124], [10.389, 5.257, 6.057], [1.102, 9.489, 10.994], [3.793, 6.082, 8.193], [10.16, 8.93, 11.432], [9.4, 3.62, 9.682], [7.052, 0.978, 11.441], [3.939, 5.173, 5.081], [8.042, 10.459, 7.571], [7.034, 8.044, 7.448], [0.086, 0.824, 7.508], [4.993, 6.322, 7.15], [9.786, 8.22, 5.943], [7.77, 4.099, 6.564], [8.158, 8.876, 9.727], [9.235, 4.966, 8.784], [5.111, 0.274, 9.404], [6.305, 4.276, 5.906], [5.329, 0.082, 6.187], [9.268, 3.314, 11.279], [7.97, 1.132, 6.46], [10.423, 5.112, 7.692], [2.316, 8.43, 11.217], [9.81, 7.237, 22.245], [0.93, 6.776, 18.052], [5.729, 7.037, 25.904], [7.774, 5.756, 21.566], [9.359, 8.789, 17.283], [1.88, 3.377, 21.827], [7.049, 3.404, 21.532], [3.556, 0.438, 15.86], [8.492, 1.786, 24.142], [1.772, 8.783, 25.53], [4.358, 0.034, 24.431], [1.534, 3.986, 14.405], [9.605, 3.536, 24.431], [1.014, 5.21, 21.917], [5.77, 5.28, 23.948], [2.825, 5.314, 20.819], [0.122, 0.375, 18.503], [4.648, 6.803, 22.241], [8.171, 7.032, 25.956], [2.919, 0.034, 25.955], [3.242, 5.284, 24.142], [3.713, 2.89, 17.875], [0.478, 7.036, 25.902], [4.56, 8.711, 19.86], [5.729, 3.533, 25.906], [0.521, 8.782, 23.945], [2.919, 3.533, 25.958], [1.771, 5.283, 25.53], [8.17, 0.033, 25.954], [7.024, 8.782, 25.531], [6.974, 8.35, 17.76], [1.772, 1.781, 25.53], [1.836, 7.19, 22.102], [0.52, 5.284, 23.944], [1.926, 1.67, 20.064], [0.665, 1.757, 21.79], [4.438, 0.168, 22.216], [3.242, 1.785, 24.142], [8.494, 8.783, 24.141], [8.491, 5.285, 24.14], [8.805, 3.773, 20.507], [1.985, 8.845, 20.058], [2.604, 5.725, 16.495], [9.946, 8.772, 20.173], [8.17, 3.535, 25.958], [5.77, 1.776, 23.948], [3.361, 0.082, 20.475], [0.519, 1.775, 23.946], [5.741, 5.109, 21.845], [1.865, 0.059, 21.982], [7.022, 1.782, 25.532], [3.356, 7.234, 20.779], [5.708, 1.77, 21.851], [0.744, 8.9, 21.842], [3.101, 3.36, 20.068], [5.234, 7.704, 18.255], [4.356, 3.535, 24.434], [8.647, 0.027, 20.424], [2.919, 7.033, 25.956], [5.77, 8.781, 23.948], [4.547, 3.582, 22.292], [9.608, 0.034, 24.429], [7.022, 5.283, 25.532], [3.242, 8.784, 24.141], [0.479, 3.536, 25.9], [4.357, 7.036, 24.431], [5.729, 0.035, 25.904], [0.478, 0.034, 25.902], [4.461, 3.02, 15.268], [0.501, 8.767, 18.34], [9.908, 3.58, 22.313], [9.608, 7.034, 24.429], [2.178, 5.508, 14.667], [9.488, 1.843, 20.545], [3.288, 9.886, 17.004], [5.053, 4.221, 19.709], [6.064, 5.091, 18.938], [8.601, 7.119, 20.804], [3.315, 6.672, 18.652], [5.654, 5.673, 17.603], [9.82, 10.44, 22.233], [10.15, 5.331, 20.49], [2.157, 5.869, 17.984], [8.648, 6.847, 19.158], [7.592, 8.462, 21.05], [1.364, 2.268, 16.798], [1.069, 6.663, 14.178], [7.547, 10.081, 16.008], [10.414, 1.896, 17.561], [3.577, 0.184, 18.266], [4.471, 1.791, 20.254], [3.591, 5.684, 13.79], [7.072, 0.549, 21.287], [4.399, 2.003, 16.59], [5.944, 6.365, 19.898], [9.295, 1.656, 16.353], [7.43, 4.443, 19.002], [7.942, 9.487, 17.28], [7.961, 10.424, 18.541], [5.97, 1.661, 17.016], [4.247, 8.714, 16.811], [9.861, 3.232, 18.531], [1.859, 9.368, 16.935], [1.966, 4.513, 18.598]]}, "run_times": ["melt and quench of 2 cells with the learned potential PET-MAD, 64 runs (176 atoms): 3,109 to 8,227 s each on 4 vCPUs (AMD EPYC, Intel Xeon).", "r²SCAN relaxation, 126 runs (176 atoms): 161 to 2,006 s each on 16 vCPUs (AMD EPYC, Intel Xeon).", "HSE06 single point, 3 runs (176 atoms): 823 to 1,023 s each on 16 vCPUs (AMD EPYC)."]}